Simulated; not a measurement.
{"formula": "AuSn5P4", "space_group": "I4/mmm", "property": "plasma frequency and Fermi velocity", "method": {"name": "r²SCAN", "program": "The DFT code and BoltzTraP2 26.3.1", "known_error": "In our tests on 28 metals, its plasma frequencies missed the measured ones by 13% in the median and were mostly too high, most of all in the magnets Fe and FeSn, at 1.7 and 2.6 times the measured."}, "notes": ["BoltzTraP2 interpolated the bands from 1596 irreducible k-points. The sums over the Fermi surface are at 300 K, without spin–orbit coupling. The plasma frequency is Drude's, unscreened. All electrons are taken to have one mean free path λ, which isn't calculated. Correlations that make electrons heavier are left out."], "structure": {"cell": {"a": 3.944, "c": 27.982}, "sites": [["Au", "2a", 0, 0, 0], ["Sn", "2b", 0, 0, 0.5], ["Sn", "4e", 0, 0, 0.1024], ["Sn", "4e", 0, 0, 0.3001], ["P", "4e", 0, 0, 0.2001], ["P", "4e", 0, 0, 0.398]], "relaxed_in": "r²SCAN", "starting_structure": "a calculated one from the Alexandria database"}, "values": {"plasma_frequency_eV": 6.72, "rms_fermi_velocity_1e5_m_per_s": 9.7, "resistivity_times_mean_free_path_1e-16_ohm_m2": 11.4, "lowest_plasma_frequency_eV": 4.58, "highest_plasma_frequency_eV": 7.57, "resistivity_times_mean_free_path_along_best_axis_1e-16_ohm_m2": 9.1, "resistivity_times_mean_free_path_along_worst_axis_1e-16_ohm_m2": 22.4}, "ground_state": {"method": "r²SCAN", "program": "dft", "energy_above_hull_meV_per_atom": 62, "magnetic_order": "none"}, "notes_on_the_results": {"notes": ["The plasma frequency is 7.57 eV in the ab plane and 4.58 along c, with a root mean square of 6.72. On their own k-mesh, these sums have 0.40 states per eV and atom at the Fermi level.", "The resistivity times λ is 9.10 × 10⁻¹⁶ Ω m² in the ab plane and 22.4 along c, with a harmonic mean of 11.4."]}, "run_times": {"this_property": ["r²SCAN single point with band energies (10 atoms, 200 k-points, bands at 45 k-points): 19 s on 4 vCPUs (AMD EPYC).", "r²SCAN single point with band energies, 8 runs (10 atoms, 200 k-points): from 9 s (bands at 119 k-points) to 36 s (bands at 1,596 k-points) on 16 vCPUs (AMD EPYC), summing to 2.3 min.", "BoltzTraP2, band interpolation and Boltzmann transport, 5 runs (10 atoms, 7 bands): from 11 s (45 irreducible k-points) to 30 s (1,596 irreducible k-points) on 4 vCPUs (AMD EPYC), summing to 85 s.", "Together these used 43 vCPU-minutes."]}}